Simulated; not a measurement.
{"formula": "Rh2FeSi", "space_group": "P4/mmm", "property": "plasma frequency and Fermi velocity", "method": {"name": "r²SCAN", "program": "The DFT code and BoltzTraP2 26.3.1", "known_error": "In our tests on 28 metals, its plasma frequencies missed the measured ones by 13% in the median and were mostly too high, most of all in the magnets Fe and FeSn, at 1.7 and 2.6 times the measured."}, "notes": ["BoltzTraP2 interpolated the bands from 355 irreducible k-points. The sums over the Fermi surface are at 300 K, without spin–orbit coupling. The plasma frequency is Drude's, unscreened. All electrons are taken to have one mean free path λ, which isn't calculated. Correlations that make electrons heavier are left out.", "These are the figures of the magnetic order that is given, and can change much with that order.", "The remaining notes are on the crystal's structure and ground state.", "r²SCAN puts the magnetic metals Cr, Fe and Co too low in energy beside many of their compounds, so one that has been made can seem unstable, most of all where that element is among its competing phases.", "r²SCAN can give a metal moments that are too large, or that the real one lacks, and can choose the wrong order."], "caution": "The crystal's structure or ground state is in some doubt; see the notes after the results.", "values": {"plasma_frequency_eV": 5.75, "rms_fermi_velocity_1e5_m_per_s": 6.2, "resistivity_times_mean_free_path_1e-16_ohm_m2": 10.6, "lowest_plasma_frequency_eV": 5.39, "highest_plasma_frequency_eV": 6.4, "resistivity_times_mean_free_path_along_best_axis_1e-16_ohm_m2": 9.28, "resistivity_times_mean_free_path_along_worst_axis_1e-16_ohm_m2": 11.4, "spin_polarisation_of_current_percent": 23}, "structure": {"cell": {"a": 2.811, "c": 6.559}, "sites": [["Rh", "2g", 0, 0, 0.2793], ["Fe", "1c", 0.5, 0.5, 0], ["Si", "1d", 0.5, 0.5, 0.5]], "relaxed_in": "r²SCAN", "starting_structure": "a calculated one from the Alexandria database"}, "ground_state": {"method": "r²SCAN", "program": "dft", "energy_above_hull_meV_per_atom": 70, "magnetic_order": "ferromagnetic"}, "notes_on_the_results": {"notes": ["The plasma frequency is 5.39 eV in the ab plane and 6.40 along c, with a root mean square of 5.75.", "The resistivity times λ is 11.4 × 10⁻¹⁶ Ω m² in the ab plane and 9.28 along c, with a harmonic mean of 10.6.", "The mean plasma frequency is 4.52 eV for the majority spin and 3.56 eV for the minority spin, which add in squares. In these sums the two spins have 0.14 and 0.29 states per eV and atom, with root-mean-square velocities of 8.52 and 4.67 × 10⁵ m/s. With one relaxation time, the current's spin polarisation is 23%, in favour of the majority spin.", "The remaining notes are on the crystal's structure and ground state.", "Another structure of this formula, one built by analogy with a form of Rh₂FeSn, in space group I4/mmm, lies 19 meV per atom below the crystal."]}, "run_times": {"this_property": ["r²SCAN single point with band energies, 3 runs (4 atoms, 4,624 k-points, spin-polarised): from 13 s (bands at 147 k-points) to 14 s (bands at 320 k-points) on 16 vCPUs, summing to 41 s.", "BoltzTraP2, band interpolation and Boltzmann transport, 2 runs (4 atoms, 9 bands): 17 s (355 irreducible k-points) and 18 s (147 irreducible k-points) on 4 vCPUs (Intel Xeon).", "Together these used 13 vCPU-minutes."]}}